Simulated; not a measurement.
{"material": "amorphous Sc₀.₈Y₀.₂O₁.₅ on GaN", "family": "amorphous insulators on GaN and silicon carbide", "design": {"channel": "GaN", "host": "Sc", "guest": "Y", "share": 0.2, "nitrogen": 0}, "what": "one cell of amorphous Sc₀.₈Y₀.₂O₁.₅", "formula": "Sc32Y8O60", "method": "Quenched from the melt with the learned potential PET-MAD, which also gave the vibrations, and relaxed with its cell in r²SCAN (our DFT code). The gap with vibrations is from one snapshot, so its difference from the gap at rest is noisy. A gap is at Γ. It passes over one filled level for every 20 anions, and up to as many empty ones that are spread over fewer than ten atoms. Our DFT code is version 0.2.0, and VASP is version 6.6.1, in our patched build r10. PET-MAD gives forces in two ways, as the gradient of its energy and by a quicker direct prediction, which needn't agree with it. This cell was quenched with the gradient, and the glasses in the method's own check against measurements with the direct forces. The optical permittivity is from r²SCAN in VASP.", "check_against_measurements": {"summary": "Barriers for holes were compared with 18 photoemission values from three groups, mostly of simple oxides on GaN. A change of insulator within one group's values was 0.63 eV off, against 1.03 eV for predicting no change, but among the metal oxides alone it was hardly better than predicting no change. Barriers for electrons failed the same check (1.6 eV off, no better than no change), and oxynitrides, the interface's own dipole and the other properties are unchecked.", "properties": {"barrier for holes": {"bar": "missed, with an error in a change of 0.63 eV, where 0.5 was allowed and predicting no change gives 1.03", "least_change_taken_as_resolved": "0.65 eV"}}, "failed": {"barrier for electrons": "an error in a change of 1.63 eV, against a bar of 0.50 and 1.60 for predicting no change"}}, "known_limit": "Against 12 measured cases on GaN and SiC, ten of this method's conduction edges were within about 0.8 eV, as often high as low. MgO's was about 3 eV too low, and that of an oxide of Al and Ti 1.5 eV too high. So a change in the barrier for electrons between insulators was no better than predicting none.", "caveats": ["By our own rule, a cell is partly crystallised if its cations' strongest Bragg peak is over half a perfect crystal's. Glassy ones have 0.15 to 0.4 of it, and some lie between.", "The hybrid's gaps of these glasses can miss those of real films by about 2 eV either way. Silica's is 9.9 eV against a measured 8.9 (Afanas'ev and Stesmans, 2000), and MgO's barriers on GaN are 2.3 eV for holes and 0.1 for electrons, against a measured 1.2 and 2.8 (Supardan and colleagues, 2019)."], "quench_ps": 13.8, "partly_crystallised": false, "density_g_cm3": 4.052, "optical_permittivity_zz": 4.139, "gap_ev": {"r2scan": 4.187, "hse06": 5.251, "dielectric_dependent_pbe0": 5.92, "dielectric_dependent_pbe0_with_vibrations": 5.532}, "cations": {"Sc": {"anions_around": 5.719, "median_bond_angstrom": 2.114}, "Y": {"anions_around": 6.625, "median_bond_angstrom": 2.282}}, "largest_force_left_ev_angstrom": 0.025, "structure_from_learned_potential": {"lattice_angstrom": [[10.849, 0.0, 0.0], [0.0, 10.849, 0.0], [0.0, 0.0, 10.849]], "sites_fractional": [["Sc", 0.88, 0.265, 0.3678], ["O", 0.9382, 0.9404, 0.4352], ["O", 0.1723, 0.8209, 0.2312], ["Y", 0.719, 0.414, 0.5811], ["Sc", 0.3608, 0.7725, 0.1816], ["Sc", 0.3088, 0.412, 0.1786], ["Sc", 0.5325, 0.2899, 0.326], ["Sc", 0.1723, 0.1839, 0.3788], ["O", 0.1253, 0.389, 0.8364], ["O", 0.0931, 0.5924, 0.0385], ["O", 0.3636, 0.2211, 0.7709], ["Sc", 0.7294, 0.7193, 0.1261], ["O", 0.7108, 0.3055, 0.2469], ["Y", 0.4358, 0.8424, 0.9075], ["O", 0.7666, 0.2059, 0.5254], ["Sc", 0.97, 0.7254, 0.9594], ["Sc", 0.5151, 0.4586, 0.9061], ["O", 0.6405, 0.5648, 0.9944], ["Sc", 0.1494, 0.8155, 0.727], ["Y", 0.8064, 0.8159, 0.554], ["O", 0.8413, 0.9439, 0.7107], ["O", 0.3852, 0.5198, 0.5039], ["Y", 0.0497, 0.3219, 0.6409], ["O", 0.3535, 0.4277, 0.9955], ["Y", 0.795, 0.2541, 0.8389], ["Sc", 0.2057, 0.5834, 0.4622], ["O", 0.6424, 0.1437, 0.7496], ["O", 0.3816, 0.4951, 0.7589], ["Sc", 0.5068, 0.5868, 0.3562], ["Sc", 0.2415, 0.2678, 0.9357], ["Sc", 0.381, 0.3656, 0.6193], ["O", 0.8043, 0.5538, 0.1889], ["Y", 0.2507, 0.5804, 0.889], ["O", 0.8643, 0.1176, 0.2504], ["Sc", 0.0111, 0.4371, 0.9734], ["Sc", 0.504, 0.1623, 0.8864], ["O", 0.4205, 0.9171, 0.3033], ["Sc", 0.1509, 0.9498, 0.082], ["O", 0.2474, 0.7564, 0.5197], ["O", 0.7705, 0.759, 0.3557], ["Sc", 0.9683, 0.5863, 0.6912], ["O", 0.2161, 0.0051, 0.4705], ["O", 0.4907, 0.4439, 0.2322], ["O", 0.1191, 0.1262, 0.9627], ["O", 0.6115, 0.5009, 0.7438], ["Sc", 0.8895, 0.9241, 0.2467], ["Sc", 0.0868, 0.6621, 0.2097], ["O", 0.9295, 0.7561, 0.1458], ["O", 0.8893, 0.5696, 0.8874], ["O", 0.6582, 0.5285, 0.4291], ["O", 0.0864, 0.6633, 0.8073], ["O", 0.5481, 0.7176, 0.22], ["Sc", 0.3725, 0.8928, 0.4768], ["O", 0.565, 0.9987, 0.9452], ["O", 0.8712, 0.3212, 0.0271], ["Sc", 0.3757, 0.0845, 0.1857], ["Sc", 0.8349, 0.5809, 0.3658], ["O", 0.7824, 0.785, 0.9453], ["O", 0.1113, 0.5073, 0.5941], ["O", 0.7144, 0.9148, 0.1803], ["O", 0.3383, 0.2586, 0.2937], ["O", 0.8764, 0.4014, 0.7141], ["O", 0.5473, 0.1231, 0.2473], ["O", 0.1819, 0.0886, 0.2121], ["O", 0.0319, 0.655, 0.3828], ["O", 0.672, 0.9648, 0.4875], ["Sc", 0.7189, 0.4183, 0.1043], ["O", 0.0852, 0.8686, 0.9153], ["Sc", 0.5994, 0.112, 0.574], ["Sc", 0.2736, 0.0966, 0.6409], ["O", 0.8166, 0.0749, 0.9363], ["Sc", 0.0939, 0.8445, 0.4461], ["O", 0.0129, 0.7739, 0.6039], ["Sc", 0.7183, 0.9405, 0.851], ["O", 0.3244, 0.7544, 0.7661], ["O", 0.5071, 0.7522, 0.4746], ["O", 0.795, 0.6388, 0.6461], ["Sc", 0.0284, 0.1852, 0.134], ["O", 0.3819, 0.1772, 0.0254], ["O", 0.3402, 0.9255, 0.0714], ["Sc", 0.0009, 0.0331, 0.86], ["O", 0.1429, 0.3419, 0.0795], ["O", 0.4337, 0.0139, 0.6047], ["O", 0.0128, 0.185, 0.4934], ["O", 0.9799, 0.9953, 0.1038], ["Y", 0.709, 0.1159, 0.1271], ["O", 0.2639, 0.5796, 0.2688], ["O", 0.617, 0.3025, 0.9595], ["Sc", 0.7215, 0.6351, 0.8304], ["O", 0.9505, 0.1668, 0.7376], ["O", 0.145, 0.0016, 0.7232], ["Sc", 0.8933, 0.0787, 0.5779], ["O", 0.5915, 0.776, 0.7828], ["O", 0.8828, 0.4297, 0.4579], ["O", 0.2399, 0.2622, 0.5556], ["Y", 0.47, 0.6557, 0.6538], ["O", 0.5282, 0.288, 0.524], ["O", 0.0465, 0.2881, 0.2883], ["Sc", 0.608, 0.8684, 0.335], ["O", 0.3725, 0.6894, 0.0152]]}, "structure_after_r2scan": {"lattice_angstrom": [[10.829, -0.081, 0.037], [-0.081, 11.005, -0.159], [0.037, -0.159, 10.698]], "sites_fractional": [["Sc", 0.8782, 0.266, 0.3667], ["O", 0.9384, 0.9379, 0.4346], ["O", 0.1725, 0.8218, 0.235], ["Y", 0.7161, 0.412, 0.5834], ["Sc", 0.3633, 0.7732, 0.1823], ["Sc", 0.3076, 0.412, 0.1788], ["Sc", 0.5302, 0.2951, 0.3264], ["Sc", 0.1697, 0.1839, 0.379], ["O", 0.1252, 0.3881, 0.8345], ["O", 0.0949, 0.5941, 0.0362], ["O", 0.3618, 0.2256, 0.7705], ["Sc", 0.73, 0.7129, 0.1312], ["O", 0.7111, 0.304, 0.2484], ["Y", 0.4367, 0.8461, 0.9052], ["O", 0.7633, 0.2083, 0.5215], ["Sc", 0.9733, 0.7251, 0.9592], ["Sc", 0.5157, 0.4619, 0.9106], ["O", 0.6449, 0.567, 0.9998], ["Sc", 0.1536, 0.8116, 0.7227], ["Y", 0.8104, 0.8137, 0.5581], ["O", 0.8434, 0.9449, 0.715], ["O", 0.3827, 0.5203, 0.5016], ["Y", 0.0457, 0.3207, 0.6403], ["O", 0.3509, 0.4291, 0.9944], ["Y", 0.7967, 0.2503, 0.84], ["Sc", 0.2044, 0.5858, 0.4614], ["O", 0.6401, 0.1546, 0.745], ["O", 0.3836, 0.4956, 0.7582], ["Sc", 0.5051, 0.5866, 0.3551], ["Sc", 0.2402, 0.2694, 0.9334], ["Sc", 0.3763, 0.3668, 0.6172], ["O", 0.8071, 0.5524, 0.1912], ["Y", 0.2519, 0.5813, 0.8867], ["O", 0.8647, 0.1174, 0.2479], ["Sc", 0.0109, 0.4376, 0.9738], ["Sc", 0.5031, 0.1662, 0.8838], ["O", 0.4255, 0.9155, 0.3071], ["Sc", 0.1519, 0.9465, 0.0825], ["O", 0.2429, 0.7592, 0.52], ["O", 0.7668, 0.7538, 0.357], ["Sc", 0.9689, 0.5843, 0.6867], ["O", 0.2174, 0.0045, 0.468], ["O", 0.4932, 0.443, 0.2265], ["O", 0.117, 0.1287, 0.9598], ["O", 0.6119, 0.5034, 0.7468], ["Sc", 0.8889, 0.9271, 0.2441], ["Sc", 0.0856, 0.6634, 0.2102], ["O", 0.9323, 0.7569, 0.1489], ["O", 0.892, 0.5714, 0.8849], ["O", 0.6521, 0.5255, 0.4323], ["O", 0.0899, 0.6621, 0.803], ["O", 0.5483, 0.7157, 0.2211], ["Sc", 0.3722, 0.891, 0.4811], ["O", 0.5664, 0.005, 0.9421], ["O", 0.8699, 0.3247, 0.0273], ["Sc", 0.3745, 0.0875, 0.1854], ["Sc", 0.8332, 0.5791, 0.3715], ["O", 0.7871, 0.784, 0.9487], ["O", 0.1117, 0.5034, 0.5907], ["O", 0.7125, 0.9137, 0.183], ["O", 0.3364, 0.2628, 0.2941], ["O", 0.8738, 0.3985, 0.7169], ["O", 0.5437, 0.1271, 0.251], ["O", 0.1806, 0.0886, 0.2106], ["O", 0.0303, 0.6508, 0.3837], ["O", 0.6805, 0.9665, 0.4942], ["Sc", 0.7172, 0.4157, 0.1074], ["O", 0.0885, 0.8672, 0.9124], ["Sc", 0.5965, 0.1161, 0.5701], ["Sc", 0.2714, 0.0975, 0.6396], ["O", 0.8161, 0.0759, 0.9395], ["Sc", 0.0956, 0.8477, 0.4425], ["O", 0.011, 0.7728, 0.6032], ["Sc", 0.7219, 0.9331, 0.8577], ["O", 0.3297, 0.7517, 0.7614], ["O", 0.5062, 0.7527, 0.4773], ["O", 0.7952, 0.6352, 0.6423], ["Sc", 0.0286, 0.1836, 0.1311], ["O", 0.3788, 0.1785, 0.0255], ["O", 0.3418, 0.9253, 0.0736], ["Sc", 0.0015, 0.0296, 0.8551], ["O", 0.1402, 0.3442, 0.0798], ["O", 0.4334, 0.017, 0.6072], ["O", 0.0071, 0.1814, 0.4898], ["O", 0.9813, 0.9925, 0.0997], ["Y", 0.7057, 0.1119, 0.1287], ["O", 0.2671, 0.5838, 0.267], ["O", 0.614, 0.3076, 0.9595], ["Sc", 0.7246, 0.6341, 0.8328], ["O", 0.9517, 0.1639, 0.7354], ["O", 0.1495, 0.9963, 0.7232], ["Sc", 0.8837, 0.0778, 0.5721], ["O", 0.5979, 0.7761, 0.7857], ["O", 0.8808, 0.4303, 0.4599], ["O", 0.2355, 0.2594, 0.556], ["Y", 0.4777, 0.6512, 0.6545], ["O", 0.525, 0.2902, 0.5247], ["O", 0.0483, 0.2874, 0.2898], ["Sc", 0.6096, 0.8647, 0.3414], ["O", 0.3783, 0.6922, 0.0107]]}, "run_times": ["r²SCAN and HSE06 on the channel's crystal in our DFT code (4 atoms): 11 s on 16 vCPUs (Intel Xeon).", "melt and quench of the insulator on the channel with PET-MAD, 10 runs (287 atoms): 608 to 1,584 s each on 16 vCPUs (AMD EPYC, Intel Xeon).", "r²SCAN relaxation of the stack in our DFT code, 10 runs (377 atoms): 322 to 886 s each on 16 vCPUs (AMD EPYC, Intel Xeon).", "melt, quench and vibrations of the glass with PET-MAD, on its energy's gradient, 6 runs (100 atoms): 3,482 to 4,461 s each on 4 vCPUs (AMD EPYC).", "r²SCAN relaxation of the glass in our DFT code, 6 runs (100 atoms): 92 to 617 s each on 16 vCPUs (AMD EPYC, Intel Xeon).", "levels of the glass in our DFT code, once with HSE06 and twice with dielectric-dependent PBE0, 6 runs (100 atoms): 216 to 330 s each on 16 vCPUs (AMD EPYC, Intel Xeon)."]}